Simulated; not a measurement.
{"formula": "Y2FeSbO7", "space_group": "Imma", "property": "lattice thermal conductivity", "of": {"temperature_K": 600}, "method": {"name": "the phonons' Boltzmann equation with three-phonon, four-phonon and isotope scattering but none by spins, and wave-like tunnelling between branches, on forces from r²SCAN+U", "program": "The DFT code, phono3py 4.13 and FourPhonon 1.3, with our own scripts for the force constants", "known_error": "In our tests near 300 K, some in PBEsol, crystals that were too anharmonic for this method or had imaginary modes came out at 0.3 to 4 times the measured value."}, "notes": ["The crystal is taken as perfectly ordered, and any mixing of its elements on one kind of site, as in a solid solution, would usually lower the conductivity, and greatly if their masses differ widely.", "The forces are those of the antiferromagnetic state that was calculated, at 0 K. Heat that the spins carry is left out, and so is their scattering of phonons. That scattering would lower the lattice's part, above all where the spins are disordered. In our test at 300 K, MnF₂, MnO and MnTe, and NiO and Fe₂O₃ with a U, came out at 0.7 to 1.4 times their measured conductivities, but Cr₂O₃ at 3.4 times.", "An element's sites are numbered in the order in which the structure lists them.", "Wavevectors q are in the reciprocal axes of the conventional cell.", "The values leave out spin–orbit coupling.", "The remaining notes are on the crystal's structure and ground state.", "In our tests on oxides, the gap in r²SCAN with a U missed measured ones by 0.5 eV on average, and was about as often too wide as too narrow.", "r²SCAN+U can choose the wrong magnetic order, or give one to a crystal that really has none."], "caution": "Some of these results are doubtful; see the notes after them.", "values": {"conductivity_W_per_m_K": null}, "structure": {"cell": {"a": 7.187, "b": 7.31, "c": 10.213}, "sites": [["Y", "4a", 0, 0, 0], ["Y", "4c", 0.25, 0.25, 0.25], ["Fe", "4d", 0.25, 0.25, 0.75], ["Sb", "4b", 0, 0, 0.5], ["O", "4e", 0, 0.25, 0.1268], ["O", "4e", 0, 0.25, 0.4219], ["O", "4e", 0, 0.25, 0.8377], ["O", "16j", 0.2037, 0.0354, 0.6256]], "relaxed_in": "r²SCAN+U (U = 2.5 eV on Fe)", "starting_structure": "a calculated one from the Materials Project"}, "ground_state": {"method": "r²SCAN+U", "program": "dft", "energy_above_hull_meV_per_atom": 0, "magnetic_order": "antiferromagnetic"}, "notes_on_the_results": {"notes": ["The conductivity isn't settled, since at 600 K the calculated widths of its phonons are on average 10.5% of their frequencies, and we trust this perturbation theory only up to 8%. The fitted force constants give no imaginary phonon.", "The solution itself came to 1.70 W/(m K), as a mean over directions. That and the figures below may be far off, and count as no values. In our tests, crystals that were too anharmonic mostly came out at 0.4 to 0.9 times their measured conductivities, but CuI at 4 times. The force constants were fitted to the forces in 64 randomly displaced supercells, with Born charges found by perturbation theory with PBEsol+U, on the crystal as relaxed in that, with a U of 3.5 eV on Fe.", "By direction, the solution came to 1.62 W/(m K) along a, 1.89 along b and 1.59 along c.", "The heat capacity is 3.15 MJ/(m³ K). In displacements as large as classical thermal motion's, the cubic forces are 19% of the harmonic ones. The strongest bonds set that figure, which says little of a loosely held atom. Over all the modes, most of which carry little heat, the phonons' widths are on average 10.5% of their frequencies. Four-phonon collisions make 21% of the scattering of those that carry the heat.", "Half of the heat is carried by phonons below 75 cm⁻¹, and nine tenths below 424, in a spectrum that reaches 797. Half is carried by free paths of over 6.5 nm, in modes that hold 0.46% of the heat capacity. Half is carried by phonons that are faster than 3.6 km/s, and half by those that live longer than 1.1 ps. These medians follow whichever modes still carry the heat, so more scattering can raise them.", "By frequency, in steps of 100 cm⁻¹ from zero, the shares of the heat are 64, 16, 5, 4, 2, 2 and 5%, with 2% above 700. By branch, counted from the lowest at each wavevector, the first 6 carry 12, 33, 5, 13, 3 and 4%, and the other 60 together 31%.", "These are the 8 modes with the largest shares of the heat on this mesh of 250 wavevectors, each with its number of equivalent wavevectors, its frequency, speed and lifetime, and their joint share: branch 2 at q = (0, 1/5, 0), ×2, 40 cm⁻¹, 4.1 km/s, 18 ps, 8.7%; branch 2 at q = (0, 1/5, 1/5), ×4, 47 cm⁻¹, 3.9 km/s, 8.0 ps, 5.3%; branch 4 at q = (1/5, 0, 0), ×2, 68 cm⁻¹, 7.0 km/s, 2.4 ps, 3.5%; branch 4 at q = (0, 1/5, 0), ×2, 67 cm⁻¹, 6.9 km/s, 2.5 ps, 3.4%; branch 2 at q = (0, 0, 1/5), ×2, 26 cm⁻¹, 4.0 km/s, 12 ps, 3.4%; branch 1 at q = (0, 1/5, 1/5), ×4, 46 cm⁻¹, 3.8 km/s, 5.2 ps, 3.2%; branch 2 at q = (1/5, 0, 1/5), ×4, 47 cm⁻¹, 3.8 km/s, 4.8 ps, 3.1%; branch 6 at q = (1/5, 1/5, 1/5), ×8, 104 cm⁻¹, 6.0 km/s, 0.99 ps, 2.9%. The modes nearest Γ also stand for the longer waves that the mesh misses, so their shares, and those of the lowest frequencies, depend on the mesh. The four-phonon rates are sampled at random, so the lifetime and share of a mode that is scattered mostly that way can be far off.", "It would be 24% higher without four-phonon scattering, the same with one isotope of each element, and the same by relaxation times. Tunnelling between modes gives 47% of it, or 0.80 W/(m K), which is left out of the shares of the heat above. Our own correction for the longest sound waves, which phono3py's mesh samples poorly, gives 10% of the conductivity. In grains of 100 nm, whose walls scatter every phonon, it is 1.58 W/(m K), or 93% as much. That includes 0.80 W/(m K) of tunnelling, which was calculated again with the walls' scattering added to the modes' widths. Of the heat in those grains, tunnelling aside, half is carried below 82 cm⁻¹ and nine tenths below 500, and the lowest three branches carry 45%. With tunnelling, the conductivity within such a grain is 1.56 W/(m K) along a, 1.67 along b and 1.50 along c. Tunnelling isn't calculated again for the mean values without four-phonon scattering and with one isotope of each element, but is held at 0.80 W/(m K).", "By the fitted force constants, the lowest optical mode at Γ is 47 cm⁻¹, with 97% of its kinetic energy on Y (84% on Y1 and 14% on Y2); and the lowest mode of the waves that double the cell, at q = (1/2, 0, 1/2), is 52 cm⁻¹, with 98% of its kinetic energy on Y (93% on Y1). A mode can be low because its atoms are heavy, so these shares needn't show which atom is held most loosely.", "At 600 K its phonons are strongly damped. Heat then also shifts their frequencies, which is left out, and can change the value by a third or more.", "A separate calculation of its harmonic spectrum, by frozen waves, found no imaginary mode at its own wavevectors."]}, "run_times": {"this_property": ["Drawing of randomly displaced supercells: 2 s on 4 vCPUs (AMD EPYC).", "r²SCAN+U single point, 68 runs (spin-polarised): from 11 s (88 atoms, 2 k-points) to 63 s (110 atoms, 9 k-points) on 16 vCPUs (AMD EPYC), summing to 25 min.", "PBEsol+U single point (22 atoms, 48 k-points, spin-polarised): 18 s on 4 vCPUs (AMD EPYC).", "PBEsol+U single point (22 atoms, 144 k-points, spin-polarised): 15 s on 16 vCPUs (AMD EPYC).", "PBEsol+U relaxation (22 atoms, 48 k-points, spin-polarised, 5 steps): 13 s on 16 vCPUs (AMD EPYC).", "PBEsol+U single point with band energies, 3 runs (22 atoms, 144 k-points, spin-polarised): from 16 s (bands at 15 k-points) to 25 s (bands at 79 k-points) on 16 vCPUs (AMD EPYC), summing to 59 s.", "PBEsol+U DFPT permittivity and Born charges with their ground state (22 atoms, 4×4×4 k-mesh, further k-points of its own for the field's response, spin-polarised): 92 s on 16 vCPUs (AMD EPYC).", "phono3py and FourPhonon, phonon Boltzmann transport with three-phonon scattering and randomly sampled four-phonon processes, after a fit of force constants to given forces (22 atoms, 250 three-phonon q-points): 4.9 min on 16 vCPUs (AMD EPYC).", "Together these used 8.8 vCPU-hours."]}}